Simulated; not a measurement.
{"formula": "MgWO4", "space_group": "P2/c", "property": "Seebeck coefficient against doping and temperature", "of": {"carriers": "holes"}, "method": {"name": "Boltzmann equation at a constant relaxation time, on r²SCAN's bands with spin–orbit coupling", "program": "The DFT code and BoltzTraP2 26.3.1", "known_error": "In our only tests with gaps over 1 eV in r²SCAN, on three oxides and TiCoSb, whose gaps reach 2.2 eV, it fell short of all 14 measured coefficients, typically by a third."}, "notes": ["BoltzTraP2 interpolated the bands from 359 k-points that symmetry leaves distinct, and misses further points near the edges by about 1 meV.", "Each mass is that of one parabolic band with as many holes and the same conductivity or Seebeck coefficient.", "The values without an axis are for grains of all orientations side by side. In so low a symmetry the axes are the conductivity's principal ones, which are found anew at each doping and temperature.", "While one sign of carrier conducts, the coefficient depends on how the relaxation time changes with energy, and not on its length. The second set of values has scattering in proportion to the density of states, which in doped crystals missed measurements by more, nearly always falling short, and sometimes had the wrong sign.", "Doping only moves the Fermi level in the static crystal's bands, which is crude at 10²¹ per cm³. Phonon drag and polarons are left out, and whether the crystal can be so doped or so heated isn't calculated.", "The remaining notes are on the crystal's structure and ground state.", "In a wide-gap oxide of Ti, V, Nb, Ta, Mo or W, the gap in r²SCAN is typically 0 to 15% below the measured edge of absorption, by our tests."], "caution": "Some of these results are doubtful; see the notes after them.", "values": {"net_doping_per_cm3": [1e+18, 1e+19, 1e+20, 1e+21], "seebeck_coefficient_microvolt_per_K": {"300 K": [754, 556, 359, 178], "600 K": [837, 639, 440, 245], "900 K": [869, 670, 472, 274]}, "seebeck_coefficient_with_scattering_by_density_of_states_microvolt_per_K": {"300 K": [670, 472, 278, 111], "600 K": [781, 583, 386, 198], "900 K": [836, 637, 439, 245]}, "seebeck_coefficient_by_axis_microvolt_per_K": {"best conducting": {"300 K": [745, 547, 351, 170], "600 K": [833, 635, 437, 243], "900 K": [867, 668, 470, 272]}, "second": {"300 K": [748, 550, 354, 199], "600 K": [850, 652, 454, 256], "900 K": [878, 679, 481, 282]}, "third": {"300 K": [777, 579, 383, 170], "600 K": [829, 630, 432, 237], "900 K": [862, 664, 465, 267]}}, "conductivity_over_relaxation_time_1e18_per_ohm_m_s": {"300 K": [0.0081, 0.081, 0.81, 7.5], "600 K": [0.0063, 0.063, 0.63, 6.0], "900 K": [0.0051, 0.051, 0.51, 4.9]}, "conductivity_over_relaxation_time_by_axis_1e18_per_ohm_m_s": {"best conducting": {"300 K": [0.012, 0.12, 1.2, 11], "600 K": [0.0091, 0.091, 0.9, 8.6], "900 K": [0.0072, 0.072, 0.72, 7.0]}, "second": {"300 K": [0.0062, 0.062, 0.62, 5.8], "600 K": [0.0052, 0.052, 0.52, 5.1], "900 K": [0.0044, 0.044, 0.44, 4.3]}, "third": {"300 K": [0.0058, 0.058, 0.58, 5.7], "600 K": [0.0046, 0.045, 0.45, 4.3], "900 K": [0.0035, 0.035, 0.35, 3.4]}}, "fermi_level_below_the_valence_band_top_eV": {"300 K": [-0.16, -0.1, -0.03, 0.04], "600 K": [-0.38, -0.26, -0.14, -0.01], "900 K": [-0.62, -0.45, -0.27, -0.08]}, "conductivity_mass_in_electron_masses": {"300 K": [3.5, 3.5, 3.5, 3.7], "600 K": [4.5, 4.5, 4.5, 4.7], "900 K": [5.5, 5.5, 5.6, 5.8]}, "seebeck_mass_in_electron_masses": {"300 K": [7.5, 7.5, 7.6, 7.9], "600 K": [7.1, 7.1, 7.1, 7.0], "900 K": [6.1, 6.1, 6.1, 5.9]}, "highest_power_factor_over_relaxation_time_1e10_W_per_m_K2_s": {"300 K": 24, "600 K": 36, "900 K": 37}, "doping_at_that_power_factor_per_cm3": {"300 K": 1e+21, "600 K": 1e+21, "900 K": 1e+21}, "seebeck_coefficient_at_that_power_factor_microvolt_per_K": {"300 K": 178, "600 K": 245, "900 K": 274}, "gap_of_these_bands_eV": 3.78}, "structure": {"cell": {"a": 4.685, "b": 5.687, "c": 4.923, "beta": 90.5}, "sites": [["Mg", "2e", 0, 0.1712, 0.25], ["W", "2f", 0.5, 0.6827, 0.25], ["O", "4g", 0.243, 0.1229, 0.5995], ["O", "4g", 0.284, 0.3925, 0.0634]], "relaxed_in": "r²SCAN", "starting_structure": "a measured one from the Crystallography Open Database"}, "ground_state": {"method": "r²SCAN", "program": "dft", "energy_above_hull_meV_per_atom": 0, "magnetic_order": "none"}, "notes_on_the_results": {"notes": ["The bands have a gap of 3.78 eV, against a gap of 3.80 eV without spin–orbit coupling.", "Within 0.3 eV of their top, the valence bands have maxima at the zone-boundary point k = (0.5, 0, 0) (one valley), at a point near k = (0.29, 0, −0.26) (2 valleys, 0.01 eV lower) and at Γ (one valley, 0.08 eV lower). Here k is in the reciprocal axes of the conventional cell. Valleys with a barrier of under 15 meV between them count as one.", "The highest power factor is sought among the dopings of 10¹⁷ to 10²¹ per cm³ that give the coefficient the carriers' own sign, and leave the Fermi level within 0.5 eV of the gap. At 300, 600 and 900 K it is still rising at one of those limits.", "The remaining notes are on the crystal's structure and ground state.", "Only estimates put some other structures of this formula higher, so one may still be lower. They rest partly on a stored DFT result in the DFT code's r²SCAN, and partly on a structure that a learned potential relaxed, and DFT didn't."]}, "run_times": {"this_property": ["r²SCAN+SOC single point with band energies, 3 runs (12 atoms, 72 k-points): from 21 s (bands at 93 k-points) to 70 s (bands at 279 k-points) on 16 vCPUs, summing to 1.9 min.", "BoltzTraP2, band interpolation and Boltzmann transport (12 atoms, 13 bands, 359 irreducible k-points): 8 s on 4 vCPUs (Intel Xeon).", "BoltzTraP2, band interpolation and search for valleys (12 atoms, 13 bands, 359 irreducible k-points): 4 s on 4 vCPUs (Intel Xeon).", "Together these used 31 vCPU-minutes."]}}